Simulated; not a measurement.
{"formula": "CaAl2As2", "space_group": "R-3m", "property": "spin–orbit splittings at the band edges", "method": {"name": "r²SCAN with spin–orbit coupling", "program": "dft", "known_error": "In our tests on 11 semiconductors with no atom heavier than tellurium, r²SCAN's split-off energies were typically 5% under the measured ones (in Carrier and Wei, arXiv:cond-mat/0403409), while its gaps are usually too narrow, and its spin splittings have had only one test against measurement (Sakano et al., arXiv:1205.3005)."}, "notes": ["The bands, and so the gap, were made self-consistent with spin–orbit coupling, with no atom moved.", "The crystal has an inversion, which with time reversal keeps every level twofold, so no band's spins are split.", "Coordinates of k are in the reciprocal axes of the conventional cell."], "caution": "The crystal's structure or ground state is in some doubt; see the notes after the results.", "structure": {"cell": {"a": 3.976, "c": 25.49}, "sites": [["Ca", "3a", 0, 0, 0], ["Al", "6c", 0, 0, 0.4497], ["As", "6c", 0, 0, 0.2577]], "relaxed_in": "r²SCAN", "starting_structure": "a calculated one, made by putting other elements into a structure from the Materials Project or the Crystallography Open Database and relaxing it with the learned potential PET-OMat"}, "values": {"r²SCAN_gap_without_the_coupling_eV": 0.49, "r²SCAN_gap_with_the_coupling_eV": 0.48, "valence_top_at": "zone-boundary point k = (0, 0, 1.5)", "conduction_bottom_at": "zone-boundary point k = (0, 0.5, 1)", "valence_spin_splitting_meV": 0, "valence_spin_splitting_coefficient_α_eV_Å": 0, "conduction_spin_splitting_meV": 0, "conduction_spin_splitting_coefficient_α_eV_Å": 0}, "ground_state": {"method": "r²SCAN", "program": "dft", "energy_above_hull_meV_per_atom": 34, "magnetic_order": "none"}, "notes_on_the_results": {"notes": ["Without the coupling, neither edge is a threefold level that lies clear of the other bands, so no split-off energy is given.", "The remaining notes are on the crystal's structure and ground state.", "In r²SCAN, a gap as narrow as this crystal's is often half the real one, or less."]}, "run_times": {"this_property": ["r²SCAN+SOC single point with band energies (5 atoms, 196 k-points, with a search for the band edges over many further k-points): 9 s on 16 vCPUs (AMD EPYC)."]}}